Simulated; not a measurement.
{"formula": "Cs4P2Se9", "space_group": "C2/c", "property": "orbital make-up of the electronic states", "method": {"name": "r²SCAN+rVV10, with Löwdin's projections of the states", "program": "our DFT code", "known_error": "In our tests on 61 crystals, our DFT code and VASP agreed within 0.05 eV on a centre and 1 point on a share nine times in ten, but another choice of orbitals often changes a share by 10 to 60% of itself, and typically moves a centre by 0.1 eV, or by 0.3 for an early metal's d and 0.7 for a metal's p."}, "notes": ["Our DFT code projects the states on free atoms' orbitals, made orthogonal by Löwdin's method, and our own script averages over energy, so counts and shares are approximate.", "A shell's centre is the mean energy of the middle 80% of its filled states, over all its element's atoms, and its marks are the means around their 10% and 90% points. Its count includes its share of the bonds, so a formally empty shell has one too.", "Energies are from the valence-band top, and states are counted down to −17 eV. A shell may have gaps between its marks, so its centre is a mean and needn't be a level. Weight in a distant band can pull a mark far out, and the centre too.", "The shares of the highest filled and the lowest empty state are means over any states that are degenerate with them. Those within 0.3 eV can differ, since a flatter band nearby can outweigh that state.", "The rest of the states lies in shells that aren't named, such as most elements' outer s, or in no orbital, as between the atoms. Most metals' empty p shells aren't projected on, so their neighbours' counts and shares take in part of that weight.", "The empty d shell of Cs isn't projected on, so the other atoms' shares take in part of that weight.", "These states are calculated without spin–orbit coupling, which would split Cs 5p and Se 4p.", "The remaining notes are on the crystal's structure and ground state.", "The gap in r²SCAN+rVV10 is typically 20 to 30% too narrow, by our tests."], "structure": {"cell": {"a": 10.09, "b": 10.568, "c": 19.512, "beta": 93.48}, "sites": [["Cs", "8f", 0.034, 0.2511, 0.4756], ["Cs", "8f", 0.1599, 0.096, 0.8281], ["P", "8f", 0.2399, 0.0073, 0.6224], ["Se", "4e", 0, 0.4043, 0.25], ["Se", "8f", 0.0323, 0.4738, 0.8503], ["Se", "8f", 0.1281, 0.1242, 0.1811], ["Se", "8f", 0.1931, 0.2018, 0.646], ["Se", "8f", 0.2495, 0.4636, 0.9869]], "relaxed_in": "r²SCAN+rVV10", "starting_structure": "a calculated one from the Materials Project"}, "values": {"filled_shells": {"Cs 5p": {"electrons_per_atom": 6.0, "centre_eV": -7.75, "lower_mark_eV": -8.1, "upper_mark_eV": -7.5}, "P 3p": {"electrons_per_atom": 3.0, "centre_eV": null, "lower_mark_eV": null, "upper_mark_eV": -3.4}, "Se 4p": {"electrons_per_atom": 4.5, "centre_eV": -1.89, "lower_mark_eV": -5.7, "upper_mark_eV": -0.3}}, "shares_within_0.3_eV_of_the_valence_band_top_percent": {"Se 4p": 97, "the rest": 3}, "shares_within_0.3_eV_of_the_conduction_band_bottom_percent": {"Se 4p": 76, "P 3p": 3, "the rest": 20}, "shares_of_the_highest_filled_state_percent": {"Se 4p": 98, "the rest": 2}, "shares_of_the_lowest_empty_state_percent": {"Se 4p": 72, "P 3p": 3, "the rest": 25}}, "ground_state": {"method": "r²SCAN+rVV10", "program": "our DFT code", "energy_above_hull_meV_per_atom": 0, "magnetic_order": "none"}, "notes_on_the_results": {"notes": ["Part of P 3p lies far down, among the s bands, which pull its lower mark down to −12.4 eV, and can pull its centre too, which comes out at −6.18 eV, so neither is given as a value.", "The highest energy at which Cs 5p holds most of the states is −7.36 eV, and the next band begins 2.05 eV above that."]}, "run_times": {"this_property": ["Our DFT code, r²SCAN+rVV10 single point with density of states (30 atoms, 48 k-points, 192-point k-mesh for the density of states): 2.9 min on 16 vCPUs (AMD EPYC)."]}}